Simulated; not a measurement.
{"material": "amorphous SiO₂/largely crystalline HfO₂ with an oxide layer of 75% Li and 25% V", "family": "dipole layers between amorphous silica and largely crystalline hafnia", "design": {"dopant": "V", "codopant": "Li", "share": 75}, "added_cations_1e14_per_cm2": {"Li": 5.44, "V": 1.81}, "method": "Learned potentials made this structure. NEP89 quenched the two films, and PET-MAD relaxed them, and then, with every mass set to 25 u, melted the middle of the stack at 5000 K, held it at 3200 K for 4.5 ps, cooled it to 1400 K in 9 ps and then to 100 K, and relaxed it. r²SCAN at 500 eV (PAW, Γ point, dipole correction) then relaxed it for up to 12 steps, towards 0.12 eV/Å. Atoms tagged 0 stayed where the potentials put them, and those tagged 2 moved as one body. The undoped stacks' and crystalline oxides' values were calculated beforehand in the DFT code, with the same PAW files. A threshold shift is the vacuum step of a blank, which is the same stack with a layer of HfO₂, less this stack's.", "check_against_measurements": "This method missed its check: for six elements, differences between mean shifts were 0.32 V off, where 0.25 was allowed and predicting no change gives 0.44. That supports a large change's direction, and not its size. The other quantities are unchecked. No measured shift was compared for Li. No measured shift was compared for V.", "limits": "There is no silicon channel, gate metal or fixed charge, and the layer was put at the interface by hand. The potentials have no explicit long-range electrostatics. PET-MAD's energies favour large dipoles more than r²SCAN's do, so it probably exaggerates differences between layers. The slab's free faces can set its gap. The melt's height is fixed by an assumed volume for each oxide, which the added thickness mostly repeats.", "note": "This is one small glass. Its step scatters from glass to glass by 0.6 to 1.2 V, depending on the layer, so only the mean of many is a prediction. A state's shares are as the DFT code divides it among the atoms, and another division would give other shares.", "zero_of_the_shifts": "The blank only adds HfO₂ to HfO₂, which should shift nothing, yet its vacuum step lies 0.26 ± 0.05 V from that of the stack with no layer, for an unknown cause. So the zero of these shifts is unsure by about that much, and those from the blank were mostly more negative than the measured ones.", "threshold_shift_of_all_cells_V": {"mean": -0.813, "standard_error": 0.087, "cells": 126, "mean_from_the_stack_with_no_layer": -0.547}, "r2SCAN": {"vacuum_step_hafnia_less_silica_eV": -0.773, "slab_gap_eV": 2.287, "highest_filled_state_shares": {"O": 0.95, "Si": 0.0, "Hf": 0.05, "Li": 0.0, "V": 0.0}, "lowest_empty_state_shares": {"O": 0.26, "Si": 0.01, "Hf": 0.01, "Li": 0.0, "V": 0.71}, "threshold_shift_V": -0.902, "largest_force_left_eV_per_angstrom": 0.106, "dopants": {"Li": {"effective_coordination_number": 3.16, "oxygen_bond_angstrom": 1.92, "share_of_its_oxygens_on_Si": 0.56, "share_of_its_oxygens_on_Hf": 0.56}, "V": {"effective_coordination_number": 3.67, "oxygen_bond_angstrom": 1.695, "share_of_its_oxygens_on_Si": 0.5, "share_of_its_oxygens_on_Hf": 0.38}}, "Si_O_Si_bridges": 41, "oxygens_on_one_Si": 14, "O_O_bonds": 0}, "structure_from_the_learned_potentials": {"cell_angstrom": [10.5, 10.5, 28.0], "elements": "O O O Si O O O Si Si Si O O O O Si O O O O O O O O O O Si Si O O O Si Si O Si O O Si O O O Si Si Si O Si O O Si O O O O O O O O Si O Si O O Si Si O Si O Si Si O Si O O O Hf O O Hf O O Hf O O O Hf O O Hf Hf Hf O O Hf Hf O O O Hf Hf O O O O O O O Hf O Hf Hf Hf O O O O O O O Hf O O Hf O O Hf O Hf O O O Hf Hf O Hf O O O O O O O O Hf Hf O Li Li O O Li V V Li O Li Li O O O O O", "tags": "1001110110101101100000101001101011100010000010100111001000101100001101112212211111121222211122112122221221111212122211112211211111112121122221211111111111111111", "positions_angstrom": [[8.142, 9.982, 11.798], [8.244, 7.063, 5.108], [1.873, 1.411, 6.927], [3.233, 8.155, 15.393], [1.86, 1.024, 16.944], [2.487, 6.428, 10.106], [1.326, 9.439, 7.196], [7.604, 6.077, 10.964], [9.288, 2.539, 9.41], [7.905, 9.722, 8.403], [7.137, 1.979, 11.947], [9.821, 8.393, 6.386], [3.789, 5.476, 12.316], [9.694, 10.302, 15.8], [4.308, 3.884, 6.316], [1.879, 4.324, 14.396], [5.283, 3.159, 10.339], [9.495, 9.501, 8.733], [7.973, 9.884, 5.192], [5.726, 4.216, 5.593], [7.394, 2.097, 5.46], [3.8, 10.243, 7.421], [10.031, 3.898, 13.334], [7.485, 3.846, 7.509], [7.616, 6.01, 9.341], [7.238, 3.66, 5.896], [0.405, 1.994, 6.676], [9.587, 1.635, 10.788], [7.082, 4.596, 11.395], [1.698, 5.361, 7.663], [5.092, 1.615, 15.235], [2.68, 9.256, 8.044], [2.889, 3.935, 10.208], [4.3, 9.84, 13.053], [7.643, 2.496, 9.556], [7.784, 0.582, 7.522], [1.443, 4.853, 6.132], [3.001, 4.612, 5.622], [1.225, 5.101, 11.887], [8.394, 4.509, 5.118], [8.338, 4.94, 8.367], [3.43, 1.327, 7.316], [1.965, 6.646, 8.602], [0.536, 7.417, 8.659], [6.867, 9.117, 11.221], [4.382, 4.26, 7.92], [9.426, 4.172, 9.353], [0.031, 8.687, 7.789], [7.431, 8.528, 7.364], [2.426, 9.702, 9.552], [3.158, 10.46, 12.146], [7.831, 5.421, 17.644], [0.649, 3.451, 6.039], [0.347, 5.81, 5.329], [6.895, 9.625, 9.664], [4.195, 2.248, 6.229], [9.213, 5.822, 5.644], [9.158, 5.789, 7.271], [6.797, 3.097, 10.816], [9.852, 1.128, 5.796], [3.898, 8.455, 13.878], [0.8, 4.951, 13.42], [8.248, 0.815, 5.968], [3.086, 7.684, 7.983], [8.273, 8.459, 5.949], [10.147, 2.132, 8.072], [2.694, 5.243, 11.208], [4.094, 3.413, 9.29], [3.798, 1.894, 8.789], [8.494, 1.064, 11.927], [8.909, 6.303, 11.903], [5.561, 9.489, 12.07], [9.277, 1.076, 20.617], [5.353, 9.913, 21.317], [6.665, 1.929, 15.084], [4.079, 2.77, 22.515], [5.552, 6.234, 21.005], [9.969, 10.293, 18.614], [9.679, 7.953, 20.198], [4.3, 4.205, 18.435], [1.971, 9.12, 15.554], [5.153, 6.147, 14.686], [10.248, 7.82, 17.102], [2.973, 7.796, 22.261], [4.73, 0.454, 14.127], [1.185, 4.446, 20.822], [5.446, 2.7, 20.975], [7.906, 1.034, 22.153], [0.515, 6.442, 20.805], [1.37, 1.766, 13.336], [5.377, 2.587, 18.907], [3.633, 0.759, 18.341], [2.732, 4.449, 22.124], [3.534, 9.751, 22.71], [8.994, 3.816, 20.349], [7.399, 6.73, 20.037], [0.114, 2.644, 21.082], [8.367, 1.319, 15.881], [6.152, 8.182, 21.806], [7.001, 6.021, 22.502], [3.939, 4.353, 20.479], [6.467, 4.419, 20.598], [2.879, 2.633, 18.634], [8.867, 9.554, 22.115], [1.278, 8.391, 21.352], [1.032, 6.25, 17.218], [0.166, 6.333, 14.054], [3.754, 7.994, 18.586], [9.148, 4.088, 18.357], [8.128, 7.655, 21.676], [7.244, 7.779, 16.85], [9.275, 2.703, 22.634], [10.34, 2.326, 15.61], [1.602, 2.779, 22.687], [1.703, 6.205, 22.566], [1.257, 0.787, 21.146], [4.656, 1.002, 16.666], [8.476, 7.354, 18.476], [9.106, 1.256, 13.439], [4.153, 2.854, 14.738], [10.364, 9.884, 20.553], [4.006, 7.823, 20.603], [4.939, 9.69, 19.002], [1.369, 2.905, 17.304], [6.29, 0.09, 22.892], [6.578, 6.031, 16.117], [4.878, 6.225, 18.824], [2.678, 4.541, 17.042], [5.248, 4.562, 16.647], [0.739, 9.823, 16.951], [3.73, 4.818, 15.165], [7.947, 5.64, 14.665], [8.039, 4.347, 22.0], [0.245, 2.76, 18.905], [6.57, 0.972, 20.588], [2.035, 6.804, 18.828], [0.055, 4.519, 16.89], [6.8, 2.786, 22.483], [9.431, 6.079, 22.012], [3.956, 0.974, 20.639], [4.158, 6.062, 22.524], [7.932, 0.496, 18.836], [2.832, 1.17, 22.285], [7.367, 0.034, 17.013], [3.204, 1.71, 13.339], [8.627, 8.752, 15.837], [6.794, 7.472, 11.292], [7.683, 9.172, 19.367], [5.968, 9.288, 17.153], [8.955, 6.597, 13.668], [10.478, 2.308, 13.91], [3.415, 0.506, 10.314], [2.358, 9.561, 18.46], [4.788, 6.813, 13.001], [2.018, 9.281, 11.216], [8.565, 8.117, 14.013], [2.577, 6.659, 15.656], [4.329, 8.303, 16.598], [10.086, 5.896, 18.938], [8.39, 2.302, 17.64]]}, "structure_after_r2SCAN": {"cell_angstrom": [10.5, 10.5, 28.0], "elements": "O O O Si O O O Si Si Si O O O O Si O O O O O O O O O O Si Si O O O Si Si O Si O O Si O O O Si Si Si O Si O O Si O O O O O O O O Si O Si O O Si Si O Si O Si Si O Si O O O Hf O O Hf O O Hf O O O Hf O O Hf Hf Hf O O Hf Hf O O O Hf Hf O O O O O O O Hf O Hf Hf Hf O O O O O O O Hf O O Hf O O Hf O Hf O O O Hf Hf O Hf O O O O O O O O Hf Hf O Li Li O O Li V V Li O Li Li O O O O O", "tags": "1001110110101101100000101001101011100010000010100111001000101100001101112212211111121222211122112122221221111212122211112211211111112121122221211111111111111111", "positions_angstrom": [[8.105, 9.974, 11.795], [8.244, 7.063, 5.108], [1.873, 1.411, 6.927], [3.477, 8.005, 15.083], [2.13, 0.984, 16.642], [2.586, 6.387, 10.068], [1.326, 9.439, 7.196], [7.644, 6.08, 10.978], [9.267, 2.547, 9.383], [7.905, 9.722, 8.403], [7.114, 1.964, 11.895], [9.821, 8.393, 6.386], [3.786, 5.34, 12.368], [9.958, 10.317, 15.487], [4.308, 3.884, 6.316], [1.888, 4.205, 14.206], [5.274, 3.205, 10.333], [9.495, 9.501, 8.733], [7.973, 9.884, 5.192], [5.726, 4.216, 5.593], [7.394, 2.097, 5.46], [3.8, 10.243, 7.421], [10.004, 3.959, 13.184], [7.485, 3.846, 7.509], [7.625, 6.009, 9.35], [7.238, 3.66, 5.896], [0.405, 1.994, 6.676], [9.551, 1.594, 10.714], [7.09, 4.609, 11.407], [1.698, 5.361, 7.663], [5.281, 1.537, 14.966], [2.68, 9.256, 8.044], [2.857, 3.904, 10.212], [4.323, 9.787, 12.869], [7.623, 2.542, 9.532], [7.784, 0.582, 7.522], [1.443, 4.853, 6.132], [3.001, 4.612, 5.622], [1.221, 5.277, 11.86], [8.394, 4.509, 5.118], [8.338, 4.94, 8.367], [3.43, 1.327, 7.316], [1.965, 6.646, 8.602], [0.536, 7.417, 8.659], [6.864, 9.105, 11.163], [4.382, 4.26, 7.92], [9.435, 4.175, 9.344], [0.031, 8.687, 7.789], [7.431, 8.528, 7.364], [2.414, 9.704, 9.548], [3.082, 10.447, 12.144], [8.019, 5.476, 17.348], [0.649, 3.451, 6.039], [0.347, 5.81, 5.329], [6.906, 9.617, 9.628], [4.195, 2.248, 6.229], [9.213, 5.822, 5.644], [9.158, 5.789, 7.271], [6.788, 3.122, 10.807], [9.852, 1.128, 5.796], [4.071, 8.319, 13.562], [0.78, 5.001, 13.376], [8.248, 0.815, 5.968], [3.086, 7.684, 7.983], [8.273, 8.459, 5.949], [10.147, 2.132, 8.072], [2.696, 5.218, 11.207], [4.076, 3.414, 9.292], [3.798, 1.894, 8.789], [8.469, 1.058, 11.87], [8.948, 6.342, 11.882], [5.458, 9.565, 11.735], [9.605, 1.083, 20.271], [5.682, 9.919, 20.972], [6.843, 1.873, 14.799], [4.408, 2.777, 22.169], [5.881, 6.24, 20.659], [10.269, 10.293, 18.275], [10.014, 7.955, 19.852], [4.488, 4.137, 18.078], [2.308, 9.07, 15.3], [5.272, 6.148, 14.495], [10.529, 7.821, 16.826], [3.301, 7.802, 21.916], [4.914, 0.304, 13.949], [1.513, 4.453, 20.476], [5.775, 2.706, 20.629], [8.235, 1.04, 21.807], [0.843, 6.449, 20.459], [1.43, 1.942, 12.747], [5.633, 2.589, 18.564], [3.851, 0.742, 18.056], [3.061, 4.456, 21.779], [3.862, 9.757, 22.364], [9.3, 3.811, 20.015], [7.703, 6.736, 19.709], [0.442, 2.651, 20.736], [8.595, 1.332, 15.559], [6.48, 8.188, 21.461], [7.33, 6.027, 22.156], [4.267, 4.36, 20.134], [6.795, 4.425, 20.252], [3.1, 2.607, 18.318], [9.195, 9.561, 21.77], [1.606, 8.397, 21.006], [1.237, 6.185, 16.892], [0.179, 6.32, 14.123], [3.99, 7.995, 18.268], [9.337, 4.121, 18.02], [8.456, 7.661, 21.331], [7.432, 7.893, 16.716], [9.604, 2.71, 22.289], [10.641, 2.271, 15.292], [1.93, 2.786, 22.341], [2.031, 6.211, 22.22], [1.585, 0.794, 20.801], [4.923, 0.91, 16.41], [8.767, 7.38, 18.156], [9.195, 1.314, 13.31], [4.263, 2.712, 14.452], [10.692, 9.89, 20.208], [4.334, 7.83, 20.258], [5.198, 9.673, 18.641], [1.572, 2.872, 16.957], [6.618, 0.097, 22.547], [6.41, 6.209, 16.195], [5.237, 6.226, 18.248], [2.848, 4.501, 16.712], [5.376, 4.406, 16.276], [0.978, 9.787, 16.604], [3.884, 4.729, 14.759], [7.893, 5.859, 14.626], [8.367, 4.353, 21.654], [0.493, 2.765, 18.568], [6.898, 0.978, 20.242], [2.33, 6.75, 18.485], [0.217, 4.484, 16.549], [7.128, 2.792, 22.137], [9.76, 6.086, 21.667], [4.284, 0.98, 20.293], [4.486, 6.068, 22.178], [8.26, 0.498, 18.524], [3.16, 1.176, 21.94], [7.683, 0.007, 16.702], [3.161, 1.572, 13.294], [8.676, 8.929, 15.67], [6.784, 7.464, 11.309], [8.011, 9.214, 19.18], [6.138, 9.441, 16.845], [8.969, 6.692, 13.666], [10.64, 2.385, 13.596], [3.462, 0.468, 10.319], [2.604, 9.522, 18.169], [4.989, 6.724, 12.769], [1.822, 9.446, 11.212], [8.673, 8.254, 13.904], [2.734, 6.564, 15.298], [4.633, 8.104, 16.26], [10.368, 5.868, 18.605], [8.648, 2.311, 17.312]]}, "run_times": ["melt and quench of 2 cells with the learned potential PET-MAD, 64 runs (160 atoms): 2,052 to 5,844 s each on 4 vCPUs (AMD EPYC, Intel Xeon).", "r²SCAN relaxation, 127 runs (160 atoms): 99 to 671 s each on 16 vCPUs (AMD EPYC, Intel Xeon).", "HSE06 single point, 4 runs (160 atoms): 463 to 882 s each on 16 vCPUs (AMD EPYC, Intel Xeon)."]}